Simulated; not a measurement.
{"formula": "Cu3Au2Zn4", "space_group": "C2/m", "property": "plasma frequency and Fermi velocity", "method": {"name": "r²SCAN", "program": "The DFT code and BoltzTraP2 26.3.1", "known_error": "In our tests on 28 metals, its plasma frequencies missed the measured ones by 13% in the median and were mostly too high, most of all in the magnets Fe and FeSn, at 1.7 and 2.6 times the measured."}, "notes": ["BoltzTraP2 interpolated the bands from 3588 irreducible k-points. The sums over the Fermi surface are at 300 K, without spin–orbit coupling. The plasma frequency is Drude's, unscreened. All electrons are taken to have one mean free path λ, which isn't calculated. Correlations that make electrons heavier are left out."], "structure": {"cell": {"a": 8.377, "b": 3.814, "c": 8.126, "beta": 106.97}, "sites": [["Cu", "2a", 0, 0, 0], ["Cu", "4i", 0.3393, 0, 0.4461], ["Au", "4i", 0.3297, 0, 0.7776], ["Zn", "4i", 0.0093, 0, 0.3446], ["Zn", "4i", 0.3369, 0, 0.1128]], "relaxed_in": "r²SCAN", "starting_structure": "a calculated one from the Alexandria database"}, "values": {"plasma_frequency_eV": 8.39, "rms_fermi_velocity_1e5_m_per_s": 11.9, "resistivity_times_mean_free_path_1e-16_ohm_m2": 8.54, "lowest_plasma_frequency_eV": 7.8, "highest_plasma_frequency_eV": 9.27, "resistivity_times_mean_free_path_along_best_axis_1e-16_ohm_m2": 7.24, "resistivity_times_mean_free_path_along_worst_axis_1e-16_ohm_m2": 9.51}, "ground_state": {"method": "r²SCAN", "program": "dft", "energy_above_hull_meV_per_atom": 11, "magnetic_order": "none"}, "notes_on_the_results": {"notes": ["The plasma frequency is 9.27 eV at 15° from a, 8.02 along b and 7.80 at 15° from the normal to the ab plane, with a root mean square of 8.39. On their own k-mesh, these sums have 0.26 states per eV and atom at the Fermi level.", "The resistivity times λ is 7.24 × 10⁻¹⁶ Ω m² at 12° from a, 9.26 along b and 9.51 at 12° from the normal to the ab plane, with a harmonic mean of 8.54."]}, "run_times": {"this_property": ["r²SCAN single point with band energies, 9 runs (9 atoms, 384 k-points): from 14 s (bands at 164 k-points) to 37 s (bands at 1,214 k-points) on 16 vCPUs (AMD EPYC), summing to 3.3 min.", "BoltzTraP2, band interpolation and Boltzmann transport, 3 runs (9 atoms, 6 bands): from 11 s (164 irreducible k-points) to 16 s (1,214 irreducible k-points) on 4 vCPUs (AMD EPYC), summing to 39 s.", "BoltzTraP2, band interpolation and Boltzmann transport (9 atoms, 6 bands, 3,588 irreducible k-points): 34 s on 32 vCPUs (Intel Xeon).", "Together these used 74 vCPU-minutes."]}}